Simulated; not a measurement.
{"material": "amorphous Nb₂O₅", "defect": "O vacancy", "method": "These results are calculated by density functional theory, in the hybrid HSE06 unless a key names another functional. The film is modelled by 6 periodic cells, with no surface, which were chosen from 8 for a low energy and a wide gap. First the learned potential PET-MAD-S 1.6 quenched them from the melt at about 60 K/ps, with springs to keep hot anions from pairing. r²SCAN then aged each by keeping whichever of over 100 local disturbances lowered it, and r²SCAN+rVV10 relaxed it to zero stress. Plain r²SCAN then relaxed its atoms once more. Each site is a random O atom of a cell. The film only relaxes about the defect, and isn't melted or annealed with it. The search can move the defect by a bond or more, and to another place at each charge. Our plane-wave PAW DFT code relaxed each charge at fixed volume and spin, first in r²SCAN (500 eV) from distorted starts and from the neighbouring charges' structures, and then in HSE06 (450 eV) from the best of those, at Γ. Spin–orbit coupling and zero-point motion are left out. Charged cells have Kumagai and Oba's correction, and vertical levels that of Gake et al., both in our own code, with the film's dielectric constants from perturbation theory in r²SCAN, at Γ in one to three of its cells. A carrier that is trapped away from the defect gets a point charge of its own, even in a neutral cell. Where such a neutral has one pair and no spin, the defect's point charge is shifted by the dipole of the ions' moves. With a distant carrier the correction is rough, and can be off by more than the error stated below.", "known_error": "In our tests, mostly on vacancies, H and main-group guests in oxides and nitrides, a site's thermodynamic level in HSE06 moved by 0.05 eV in VASP at the same structures (root mean square), by 0.2 in a cell four times as large, and by 0.2 with 60% more starts, which moved a mean of six sites by 0.1. Most hardly moved, and a few by 1 eV or more. Those starts moved HSE06's vertical levels by 0.4 eV, and formation energies in both HSE06 and r²SCAN by 0.2, apart from two sites in Si₃N₄. Where we compared them, HSE06's gaps of such cells lay from about 1.5 eV under measured ones (SiO₂ and AlN) to about 1 over (Nb₂O₅), so whether a level near an edge is in a real film's gap isn't settled.", "check_against_measurements": "In HSE06, eleven vertical levels in amorphous oxides were 0.9 eV from measured absorption, photoemission and detrapping energies (root mean square), which misses our bar of 0.6, though an absorption also has the attraction that these leave out. The error in a change was 1.2 eV, against 2.1 for predicting none. HSE06's thermodynamic levels in two silicate glasses failed against redox potentials in melts: under 80% of pairs were in order, and changes were worse than predicting none. A melt compensates each charge and these cells don't, and the errors follow the defect's charge, by about 1 eV for each unit.", "warnings": ["Some of these results are doubtful; see the notes after them."], "definitions": "A level is the Fermi level at which two relaxed charges are equal in energy, whatever barrier lies between them. A vertical level keeps the atoms of its first charge, and has no attraction between electron and hole. Each method's edges are its own highest filled and lowest empty levels of the same cell with nothing added. They can be tail states, and they and the film's own traps can lie on the miscoordinated atoms that a fast quench leaves. U is the level at which a charge gains an electron less that at which it loses one. It is given only at sites where every carrier is on or beside the defect, so its mean needn't be the difference of the mean levels. A carrier counts as spread if under about half of it lies in a sphere of 15 atoms' volume. So small a cell can't hold a shallow, hydrogen-like state. A state with no unpaired electron is spin-restricted. Each method has its own state of each charge, which is the lowest that it found before any correction, except that one with a spread carrier has to be 0.7 eV lower to count, and one with a carrier trapped elsewhere 0.5 eV. Charges that weren't tried can be lower, as the film itself can trap further carriers. A bond is any contact within 0.45 Å of the covalent radii's sum that no third atom bridges at over 80°. But two cations, or two anions, that have two N or O neighbours in common count as bonded only if they share a filled orbital near the gap. Formation energies have the Fermi level at the method's own valence edge, and exchange atoms with O₂ molecules. They leave out what the glass itself gained, where undoing the defect shows a gain. That as first relaxed is of the vacancy where it was made, with no search. An atom's spin or share is that in its Voronoi cell. Where a state lists contacts between the film's cations, two that have an N or O neighbour in common appear only if they share a filled orbital near the gap. A real bond can be missing from that list.", "charges_tried": ["+2", "+1", "0", "−1", "−2"], "site": "5 of 6", "place_angstrom": [12.62, 10.05, 8.58], "bonds_of_the_O_that_was_there_in_r2scan": "Nb at 1.90, Nb at 1.94 Å", "the_host_cells_atoms_by_number_of_bonds_in_r2scan": {"Nb": {"4": 1, "5": 11, "6": 17, "7": 1}, "O": {"1": 2, "2": 53, "3": 20}}, "structure_before_relaxing_made_from_the_r2scan_host": {"lattice_angstrom": [[11.765, 0.346, 0.463], [0.338, 11.772, 0.193], [0.458, 0.195, 11.737]], "positions_angstrom": {"Nb1": [0.79, 10.2, 6.24], "Nb2": [12.47, 1.19, 11.89], "Nb3": [1.49, 6.69, 4.78], "Nb4": [5.29, 5.58, -1.07], "Nb5": [4.36, 4.09, 1.73], "Nb6": [7.55, 4.98, 6.65], "Nb7": [2.2, 2.2, 2.09], "Nb8": [11.24, 4.15, 4.34], "Nb9": [8.35, 6.76, 0.3], "Nb10": [4.8, 3.25, 8.21], "Nb11": [9.08, 1.04, 11.5], "Nb12": [4.01, 11.77, 6.88], "Nb13": [5.08, 6.5, 4.51], "Nb14": [8.34, 4.84, 3.07], "Nb15": [8.82, 11.55, 6.56], "Nb16": [6.08, 11.18, 3.95], "Nb17": [5.52, 1.91, 11.16], "Nb18": [8.27, 1.8, 3.25], "Nb19": [3.33, 7.57, 1.54], "Nb20": [2.2, 5.88, 8.24], "Nb21": [0.61, 7.03, 11.44], "Nb22": [7.99, 2.19, 8.16], "Nb23": [2.38, 4.13, 10.76], "Nb24": [0.87, 10.51, 2.73], "Nb25": [4.65, 8.54, 8.69], "Nb26": [7.08, 8.17, 2.81], "Nb27": [10.36, 7.91, 3.52], "Nb28": [7.58, 8.54, 6.24], "Nb29": [1.49, 10.06, 9.87], "Nb30": [3.66, 10.77, 0.98], "O31": [5.0, 7.68, 2.79], "O32": [10.03, 5.67, 3.71], "O33": [2.4, 11.08, 11.59], "O34": [6.15, 8.44, 7.46], "O35": [8.79, 1.87, 9.79], "O36": [7.27, 10.56, 5.39], "O37": [6.18, 8.22, 4.78], "O38": [1.01, 4.97, 4.19], "O39": [5.41, 7.64, 10.11], "O40": [1.24, 6.86, 9.46], "O41": [8.56, 4.01, 7.96], "O42": [7.14, 1.39, 11.82], "O43": [10.91, 3.61, 5.91], "O44": [2.01, 7.26, 0.27], "O45": [4.13, 2.13, 1.07], "O46": [5.83, 4.9, 9.09], "O47": [11.71, 11.99, 1.97], "O48": [2.35, 9.48, 2.19], "O49": [8.15, 4.3, 5.12], "O50": [5.01, 11.99, 11.35], "O51": [-0.39, 7.15, 4.54], "O52": [7.17, 3.37, 2.74], "O53": [10.77, 10.81, 6.53], "O54": [2.12, 0.3, 1.94], "O55": [8.61, 5.14, 1.19], "O56": [8.76, 0.69, 4.69], "O57": [9.37, 1.28, 7.24], "O58": [3.56, 5.47, 10.35], "O59": [3.63, 4.52, 7.63], "O60": [12.64, 12.24, 10.32], "O61": [10.8, 1.99, 11.67], "O62": [3.57, 7.28, 7.94], "O63": [3.97, 2.9, 10.03], "O64": [6.37, 3.26, 7.07], "O65": [7.06, 0.58, 7.3], "O66": [2.55, 4.09, 1.18], "O67": [3.44, 6.8, 5.23], "O68": [3.22, 9.37, 9.68], "O69": [2.2, 11.53, 6.79], "O70": [5.84, 5.68, 6.0], "O71": [1.29, 6.07, 6.66], "O72": [4.59, 11.41, 5.15], "O73": [4.83, 11.02, 2.43], "O74": [0.92, 5.17, 11.52], "O75": [8.89, 7.62, 2.11], "O76": [12.29, 9.37, 11.46], "O77": [0.57, 2.5, 2.91], "O78": [7.6, 6.19, 10.76], "O79": [6.26, 2.19, 9.37], "O80": [4.62, 9.24, 12.29], "O81": [9.64, 3.17, 3.31], "O82": [1.54, 4.19, 9.13], "O83": [4.03, 1.69, 7.37], "O84": [4.74, 5.02, 3.33], "O85": [11.38, 7.35, 1.97], "O86": [6.39, 1.06, 3.55], "O87": [2.25, 7.05, 3.0], "O88": [1.86, 2.34, 11.74], "O89": [3.43, 2.86, 3.23], "O90": [4.37, 5.96, 0.87], "O91": [8.67, 0.84, 1.8], "O92": [1.03, 11.16, 4.41], "O93": [6.87, 7.86, 0.9], "O94": [7.15, 10.0, 2.79], "O95": [8.67, 8.35, 4.41], "O96": [5.46, 3.9, 0.05], "O97": [7.09, 6.17, 3.48], "O98": [10.44, 7.38, 11.3], "O99": [9.7, 11.16, 11.33], "O100": [4.34, -1.3, 7.75], "O101": [11.19, 9.64, 3.36], "O102": [1.41, 8.65, 5.49], "O103": [8.65, 9.69, 7.24], "O104": [8.22, 6.78, 6.69]}}, "gap_in_hse06_ev": 4.34, "gap_in_r2scan_ev": 3.25, "levels": [{"charges": "+2/+1", "above_valence_edge_in_hse06_ev": null, "below_conduction_edge_in_hse06_ev": null, "notes_on_hse06": ["Here there is no value, as our model of point charges can't reliably place the carriers of charge +1."]}, {"charges": "+1/0", "above_valence_edge_in_hse06_ev": null, "below_conduction_edge_in_hse06_ev": null, "notes_on_hse06": ["Here there is no value, as our model of point charges can't reliably place the carriers of charge +1 and 0."]}, {"charges": "0/−1", "above_valence_edge_in_hse06_ev": null, "below_conduction_edge_in_hse06_ev": null, "notes_on_hse06": ["Here there is no value, as our model of point charges can't reliably place the carriers of charge 0."]}, {"charges": "−1/−2", "above_valence_edge_in_hse06_ev": 4.08, "below_conduction_edge_in_hse06_ev": 0.25, "above_valence_edge_in_r2scan_ev": 3.33, "notes_on_hse06": ["Here a carrier lies mainly on the film's atoms beyond the defect's first neighbours at charge −1 and −2, in a trap that the film has anyway or that the defect made, or the defect has moved."]}, {"charges": "+2/0", "above_valence_edge_in_hse06_ev": null, "below_conduction_edge_in_hse06_ev": null, "notes_on_hse06": ["Here there is no value, as our model of point charges can't reliably place the carriers of charge 0."]}, {"charges": "0/−2", "above_valence_edge_in_hse06_ev": null, "below_conduction_edge_in_hse06_ev": null, "notes_on_hse06": ["Here there is no value, as our model of point charges can't reliably place the carriers of charge 0."]}], "neutral_formation_energy_as_first_relaxed_in_hse06_ev": 5.54, "gained_by_the_glass_itself_in_r2scan_ev": 0.04, "states_in_hse06": [{"charge": "+2", "unpaired_electrons": 0, "lowest_of_the_charges_tried_at_fermi_levels": "unknown, as one charge has no reliable energy", "formation_energy_in_hse06_ev": -3.89, "formation_energy_in_r2scan_ev": -2.0, "correction_included_in_hse06_ev": -0.06, "O_atoms_that_moved_over_1.2_angstrom_and_may_have_moved_the_defect": 1, "unpaired_electrons_tried_in_either_method": [0], "starts": {"HSE06": 1, "r²SCAN": 11}, "largest_force_ev_per_angstrom": 0.023, "relaxed_positions_of_atoms_that_moved_over_0.15_angstrom": {"Nb1": [0.84, 10.29, 6.09], "Nb4": [5.32, 5.68, -1.22], "Nb5": [4.38, 4.31, 1.55], "Nb6": [7.51, 4.94, 6.8], "Nb8": [11.38, 4.14, 4.25], "Nb11": [8.98, 0.87, 11.45], "Nb12": [3.92, 11.9, 6.88], "Nb16": [6.16, 11.18, 4.08], "Nb17": [5.52, 2.08, 11.16], "Nb20": [2.25, 6.06, 8.24], "Nb21": [0.52, 7.12, 11.61], "Nb24": [0.71, 10.4, 2.59], "Nb25": [4.71, 8.69, 8.66], "Nb27": [10.3, 7.79, 3.66], "Nb29": [1.49, 9.43, 9.71], "Nb30": [3.82, 10.85, 1.11], "O33": [0.86, 9.79, 8.02], "O34": [6.15, 8.74, 7.44], "O35": [8.63, 1.53, 9.7], "O37": [6.2, 8.06, 4.85], "O39": [5.52, 7.72, 10.01], "O40": [1.4, 7.34, 9.49], "O43": [11.22, 3.4, 5.74], "O45": [4.2, 2.32, 1.23], "O46": [5.9, 5.02, 8.95], "O47": [11.62, 11.89, 1.86], "O48": [2.3, 9.61, 1.88], "O49": [8.23, 4.45, 5.26], "O50": [4.92, 12.16, 11.46], "O52": [7.23, 3.33, 2.91], "O54": [1.96, 0.34, 1.3], "O56": [8.85, 0.6, 4.61], "O59": [3.62, 4.67, 7.67], "O60": [13.4, 11.69, 10.91], "O61": [10.84, 1.63, 11.26], "O62": [3.64, 7.46, 7.91], "O67": [3.44, 6.65, 5.21], "O68": [3.29, 9.31, 9.89], "O69": [2.13, 11.68, 6.61], "O71": [1.34, 6.25, 6.73], "O72": [4.69, 11.41, 5.28], "O73": [4.75, 11.17, 2.58], "O76": [12.22, 9.38, 11.67], "O77": [0.5, 2.65, 2.51], "O80": [4.77, 9.31, 12.37], "O82": [1.46, 4.49, 9.1], "O83": [3.95, 1.82, 7.35], "O84": [4.66, 4.87, 3.27], "O87": [2.24, 7.31, 3.06], "O88": [1.7, 2.46, 11.4], "O89": [2.94, 2.05, 3.63], "O90": [4.42, 6.07, 0.76], "O91": [8.73, 1.0, 1.69], "O92": [1.05, 11.12, 4.18], "O93": [6.84, 7.73, 1.0], "O94": [6.97, 9.91, 2.83], "O96": [5.44, 3.96, -0.12], "O99": [9.35, 10.96, 11.48], "O100": [4.09, -1.15, 7.85], "O104": [8.06, 6.8, 6.92]}}, {"charge": "+1", "unpaired_electrons": 1, "carriers": "bound, but perhaps away from the defect", "lowest_of_the_charges_tried_at_fermi_levels": "unknown, as one charge has no reliable energy", "O_atoms_that_moved_over_1.2_angstrom_and_may_have_moved_the_defect": 2, "atoms_with_most_spin": [{"atom": "Nb5", "spin": 0.49, "from_where_the_vacancy_was_made_angstrom": 8.4, "bonds": "O at 1.84, O at 1.92, O at 2.03, O at 2.04, O at 2.05 Å"}, {"atom": "Nb7", "spin": 0.24, "from_where_the_vacancy_was_made_angstrom": 7.6, "bonds": "O at 1.77, O at 2.01, O at 2.02, O at 2.03, O at 2.04, O at 2.28 Å"}], "unpaired_electrons_tried_in_either_method": [1], "starts": {"HSE06": 1, "r²SCAN": 21}, "largest_force_ev_per_angstrom": 0.04, "relaxed_positions_of_atoms_that_moved_over_0.15_angstrom": {"Nb2": [12.28, 1.58, 12.37], "Nb7": [2.24, 2.3, 1.87], "Nb8": [11.62, 3.84, 3.98], "Nb9": [8.33, 6.52, 0.34], "Nb13": [5.11, 6.33, 4.54], "Nb14": [8.52, 4.91, 3.09], "Nb16": [6.21, 11.09, 4.06], "Nb24": [0.69, 10.37, 2.66], "Nb26": [7.07, 7.96, 2.9], "Nb27": [10.36, 7.66, 3.62], "Nb30": [3.74, 10.84, 1.18], "O31": [5.08, 7.54, 2.84], "O32": [10.32, 5.51, 3.67], "O33": [0.75, 10.01, 8.14], "O34": [6.12, 8.61, 7.54], "O35": [8.7, 1.98, 9.88], "O37": [6.21, 8.03, 4.9], "O41": [8.67, 3.88, 7.9], "O43": [11.28, 3.1, 5.43], "O45": [4.18, 2.19, 1.36], "O47": [11.48, 11.89, 2.06], "O48": [2.2, 9.58, 1.83], "O49": [8.37, 4.49, 5.18], "O50": [4.82, 12.15, 11.5], "O52": [7.25, 3.41, 3.0], "O54": [1.92, 0.32, 1.48], "O55": [8.53, 4.84, 1.15], "O57": [9.41, 1.12, 7.47], "O60": [13.16, 12.04, 11.23], "O62": [3.53, 7.45, 7.94], "O67": [3.46, 6.64, 5.23], "O68": [3.1, 9.44, 9.83], "O69": [2.22, 11.59, 6.66], "O70": [5.88, 5.5, 5.98], "O72": [4.72, 11.33, 5.26], "O73": [4.74, 11.09, 2.61], "O75": [8.83, 6.99, 2.32], "O77": [0.21, 2.39, 1.77], "O80": [4.7, 9.29, 12.41], "O84": [4.58, 4.82, 3.36], "O87": [2.3, 7.27, 3.04], "O88": [2.0, 2.4, 11.44], "O89": [1.88, 2.67, 3.56], "O91": [8.58, 0.97, 1.8], "O92": [1.1, 11.04, 4.28], "O93": [7.06, 7.81, 0.98], "O94": [7.02, 9.81, 2.86], "O95": [8.68, 8.19, 4.41], "O96": [5.34, 3.86, -0.11], "O97": [7.0, 5.98, 3.53], "O98": [10.39, 7.23, 11.37], "O100": [4.19, -1.18, 7.9], "O101": [11.15, 9.46, 3.39], "O104": [8.11, 6.78, 6.89]}}, {"charge": "0", "unpaired_electrons": 0, "carriers": "bound, but perhaps away from the defect", "lowest_of_the_charges_tried_at_fermi_levels": "unknown, as one charge has no reliable energy", "O_atoms_that_moved_over_1.2_angstrom_and_may_have_moved_the_defect": 3, "other_minima": [{"uncorrected_energy_over_this_in_hse06_ev": 0.49, "unpaired_electrons": 2, "carriers": "some trapped elsewhere in the film"}, {"uncorrected_energy_over_this_in_hse06_ev": 2.06, "unpaired_electrons": 0}], "unpaired_electrons_tried_in_either_method": [0, 2], "starts": {"HSE06": 3, "r²SCAN": 29}, "largest_force_ev_per_angstrom": 0.022, "relaxed_positions_of_atoms_that_moved_over_0.15_angstrom": {"Nb2": [12.29, 1.65, 12.45], "Nb7": [2.3, 2.37, 1.85], "Nb8": [11.64, 3.84, 3.98], "Nb9": [8.32, 6.51, 0.34], "Nb13": [5.09, 6.31, 4.51], "Nb14": [8.53, 4.91, 3.09], "Nb16": [6.19, 11.08, 4.04], "Nb24": [0.68, 10.39, 2.66], "Nb25": [4.56, 8.67, 8.76], "Nb26": [7.08, 7.95, 2.91], "Nb27": [10.37, 7.66, 3.6], "Nb28": [7.51, 8.52, 6.37], "Nb30": [3.7, 10.86, 1.18], "O31": [5.09, 7.53, 2.85], "O32": [10.33, 5.5, 3.66], "O33": [0.74, 10.07, 8.15], "O34": [6.1, 8.63, 7.56], "O35": [8.72, 2.03, 9.86], "O37": [6.23, 8.04, 4.9], "O41": [8.66, 3.9, 7.9], "O43": [11.26, 3.11, 5.44], "O45": [4.25, 2.13, 1.33], "O47": [11.45, 11.92, 2.1], "O48": [2.16, 9.59, 1.81], "O49": [8.38, 4.52, 5.18], "O50": [4.82, 12.12, 11.48], "O52": [7.24, 3.4, 3.01], "O54": [1.9, 0.32, 1.47], "O55": [8.53, 4.83, 1.15], "O57": [9.4, 1.11, 7.47], "O60": [13.14, 12.05, 11.28], "O61": [10.75, 2.13, 11.65], "O62": [3.52, 7.46, 7.95], "O63": [4.0, 2.97, 9.89], "O66": [2.51, 4.19, 1.0], "O68": [3.08, 9.45, 9.85], "O69": [2.22, 11.61, 6.65], "O70": [5.88, 5.51, 5.97], "O72": [4.72, 11.31, 5.27], "O73": [4.72, 11.08, 2.62], "O75": [8.84, 6.97, 2.32], "O77": [0.17, 2.45, 1.73], "O80": [4.67, 9.29, 12.43], "O83": [4.04, 1.78, 7.24], "O84": [4.54, 4.81, 3.39], "O87": [2.32, 7.26, 3.02], "O88": [2.04, 2.39, 11.41], "O89": [1.82, 2.65, 3.55], "O91": [8.55, 0.98, 1.77], "O92": [1.1, 11.03, 4.29], "O93": [7.08, 7.81, 0.98], "O94": [7.02, 9.81, 2.86], "O95": [8.69, 8.2, 4.38], "O96": [5.3, 3.85, -0.14], "O97": [7.0, 5.97, 3.52], "O98": [10.36, 7.23, 11.36], "O99": [9.7, 11.31, 11.28], "O100": [4.18, -1.17, 7.91], "O101": [11.14, 9.46, 3.38], "O104": [8.1, 6.8, 6.9]}}, {"charge": "−1", "unpaired_electrons": 1, "carriers": "some trapped elsewhere in the film", "lowest_of_the_charges_tried_at_fermi_levels": "unknown, as one charge has no reliable energy", "formation_energy_in_hse06_ev": 7.59, "formation_energy_in_r2scan_ev": 6.86, "correction_included_in_hse06_ev": 0.05, "O_atoms_that_moved_over_1.2_angstrom_and_may_have_moved_the_defect": 3, "atoms_with_most_spin": [{"atom": "Nb16", "spin": 0.26, "from_where_the_vacancy_was_made_angstrom": 6.9, "bonds": "O at 1.77, O at 1.93, O at 1.94, O at 1.95, O at 2.04 Å"}, {"atom": "Nb26", "spin": 0.14, "from_where_the_vacancy_was_made_angstrom": 8.1, "bonds": "O at 1.86, O at 1.95, O at 2.08, O at 2.08, O at 2.09, O at 2.14, O at 2.20 Å"}, {"atom": "Nb28", "spin": 0.13, "from_where_the_vacancy_was_made_angstrom": 5.7, "bonds": "O at 1.87, O at 1.90, O at 1.94, O at 2.03, O at 2.11, O at 2.25 Å"}], "other_minima": [{"uncorrected_energy_over_this_in_hse06_ev": 0.35, "unpaired_electrons": 3}, {"uncorrected_energy_over_this_in_hse06_ev": 0.38, "unpaired_electrons": 3}, {"uncorrected_energy_over_this_in_hse06_ev": 0.64, "unpaired_electrons": 3}], "unpaired_electrons_tried_in_either_method": [1, 3], "starts": {"HSE06": 4, "r²SCAN": 46}, "largest_force_ev_per_angstrom": 0.04, "relaxed_positions_of_atoms_that_moved_over_0.15_angstrom": {"Nb2": [12.29, 1.64, 12.44], "Nb4": [5.2, 5.61, -1.19], "Nb7": [2.3, 2.37, 1.84], "Nb8": [11.63, 3.83, 3.97], "Nb9": [8.32, 6.51, 0.35], "Nb13": [5.08, 6.31, 4.49], "Nb14": [8.53, 4.9, 3.11], "Nb24": [0.68, 10.38, 2.66], "Nb26": [7.09, 7.95, 2.93], "Nb27": [10.37, 7.65, 3.61], "Nb30": [3.69, 10.86, 1.17], "O31": [5.05, 7.54, 2.84], "O32": [10.34, 5.49, 3.66], "O33": [0.74, 10.05, 8.15], "O34": [6.1, 8.6, 7.55], "O35": [8.72, 2.02, 9.85], "O37": [6.21, 8.02, 4.88], "O38": [1.08, 5.03, 4.07], "O43": [11.27, 3.11, 5.44], "O45": [4.24, 2.12, 1.32], "O47": [11.45, 11.9, 2.08], "O48": [2.16, 9.58, 1.81], "O49": [8.38, 4.51, 5.18], "O50": [4.81, 12.13, 11.47], "O52": [7.24, 3.4, 3.0], "O54": [1.89, 0.32, 1.47], "O55": [8.54, 4.83, 1.17], "O57": [9.38, 1.14, 7.43], "O58": [3.56, 5.51, 10.2], "O60": [13.15, 12.04, 11.27], "O62": [3.52, 7.45, 7.93], "O63": [4.0, 2.96, 9.88], "O66": [2.51, 4.19, 0.99], "O68": [3.09, 9.44, 9.85], "O69": [2.21, 11.6, 6.65], "O70": [5.87, 5.49, 5.95], "O72": [4.72, 11.29, 5.3], "O73": [4.71, 11.08, 2.6], "O75": [8.84, 6.99, 2.34], "O77": [0.17, 2.44, 1.72], "O83": [4.04, 1.78, 7.24], "O84": [4.52, 4.81, 3.37], "O87": [2.29, 7.26, 3.02], "O88": [2.03, 2.38, 11.4], "O89": [1.82, 2.64, 3.54], "O91": [8.55, 0.98, 1.76], "O92": [1.1, 11.03, 4.29], "O93": [7.07, 7.8, 0.98], "O94": [7.03, 9.81, 2.86], "O95": [8.69, 8.17, 4.42], "O96": [5.3, 3.83, -0.15], "O97": [6.97, 5.95, 3.5], "O98": [10.37, 7.23, 11.37], "O100": [4.18, -1.18, 7.91], "O101": [11.15, 9.46, 3.39], "O104": [8.08, 6.79, 6.89]}}, {"charge": "−2", "unpaired_electrons": 2, "carriers": "some trapped elsewhere in the film", "lowest_of_the_charges_tried_at_fermi_levels": "unknown, as one charge has no reliable energy", "formation_energy_in_hse06_ev": 11.68, "formation_energy_in_r2scan_ev": 10.18, "correction_included_in_hse06_ev": 0.19, "O_atoms_that_moved_over_1.2_angstrom_and_may_have_moved_the_defect": 3, "atoms_with_most_spin": [{"atom": "Nb4", "spin": 0.67, "from_where_the_vacancy_was_made_angstrom": 6.6, "bonds": "O at 1.83, O at 2.00, O at 2.03, O at 2.15, O at 2.17, O at 2.18 Å"}, {"atom": "Nb16", "spin": 0.47, "from_where_the_vacancy_was_made_angstrom": 6.9, "bonds": "O at 1.77, O at 1.95, O at 1.97, O at 2.00, O at 2.03 Å"}, {"atom": "Nb26", "spin": 0.13, "from_where_the_vacancy_was_made_angstrom": 8.1, "bonds": "O at 1.84, O at 1.94, O at 2.08, O at 2.08, O at 2.09, O at 2.15, O at 2.23 Å"}], "other_minima": [{"uncorrected_energy_over_this_in_hse06_ev": 0.34, "unpaired_electrons": 4}, {"uncorrected_energy_over_this_in_hse06_ev": 0.55, "unpaired_electrons": 4}, {"uncorrected_energy_over_this_in_hse06_ev": 0.58, "unpaired_electrons": 0, "carriers": "on or beside the defect"}], "unpaired_electrons_tried_in_either_method": [0, 2, 4], "starts": {"HSE06": 4, "r²SCAN": 39}, "largest_force_ev_per_angstrom": 0.022, "relaxed_positions_of_atoms_that_moved_over_0.15_angstrom": {"Nb2": [12.28, 1.65, 12.45], "Nb4": [5.18, 5.62, -1.23], "Nb7": [2.29, 2.38, 1.82], "Nb8": [11.63, 3.84, 3.98], "Nb9": [8.3, 6.5, 0.32], "Nb13": [5.09, 6.31, 4.48], "Nb14": [8.53, 4.91, 3.1], "Nb24": [0.67, 10.4, 2.66], "Nb25": [4.58, 8.7, 8.75], "Nb26": [7.09, 7.96, 2.92], "Nb27": [10.37, 7.65, 3.61], "Nb29": [1.33, 10.08, 9.89], "Nb30": [3.69, 10.87, 1.17], "O31": [5.06, 7.54, 2.84], "O32": [10.35, 5.5, 3.66], "O33": [0.7, 10.06, 8.16], "O34": [6.08, 8.67, 7.51], "O36": [7.39, 10.45, 5.44], "O37": [6.23, 8.01, 4.88], "O39": [5.38, 7.79, 10.08], "O42": [7.03, 1.32, 11.73], "O43": [11.28, 3.12, 5.45], "O45": [4.24, 2.11, 1.35], "O46": [5.91, 4.95, 8.92], "O47": [11.43, 11.91, 2.08], "O48": [2.13, 9.6, 1.81], "O49": [8.39, 4.56, 5.22], "O50": [4.8, 12.15, 11.49], "O52": [7.23, 3.41, 3.04], "O54": [1.87, 0.33, 1.47], "O55": [8.56, 4.82, 1.19], "O57": [9.37, 1.17, 7.38], "O58": [3.52, 5.53, 10.15], "O60": [13.13, 12.05, 11.27], "O61": [10.74, 2.13, 11.64], "O62": [3.53, 7.45, 7.95], "O63": [3.99, 2.98, 9.88], "O66": [2.51, 4.19, 0.96], "O68": [3.04, 9.44, 9.85], "O70": [5.86, 5.49, 5.94], "O72": [4.76, 11.26, 5.36], "O73": [4.7, 11.08, 2.61], "O75": [8.85, 7.0, 2.34], "O77": [0.15, 2.46, 1.72], "O82": [1.51, 4.28, 9.0], "O83": [4.06, 1.81, 7.23], "O84": [4.52, 4.81, 3.35], "O87": [2.29, 7.26, 3.02], "O88": [2.02, 2.39, 11.4], "O89": [1.81, 2.65, 3.53], "O91": [8.55, 1.0, 1.76], "O92": [1.1, 11.05, 4.3], "O93": [7.06, 7.78, 0.98], "O94": [7.05, 9.8, 2.86], "O95": [8.72, 8.17, 4.43], "O96": [5.33, 3.78, -0.13], "O97": [6.98, 5.96, 3.5], "O98": [10.39, 7.22, 11.35], "O100": [4.2, -1.12, 8.01], "O101": [11.14, 9.47, 3.39], "O104": [8.05, 6.82, 6.92]}}], "notes_on_the_results": {"warnings": ["A later check found that this learned potential's quench tends to leave Nb₂O₅ too open. We haven't tested how that affects the defects."]}}